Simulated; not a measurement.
{"formula": "Hg0.733Ge0.267Te", "space_group": "F-43m", "property": "random alloy", "of": {"alloy": "Hg1-xGexTe", "x": 0.267}, "method": {"name": "r²SCAN+rVV10 on a special quasirandom cell of 60 atoms, at 0 K and without the entropy of mixing; the gap is HSE06's without spin–orbit coupling, from that cell's highest filled level to its lowest empty one", "program": "The DFT code, and icet 4.0 for the arrangement", "known_error": "In our tests on 27 semiconductors to which it gave under 1 eV, HSE06 missed the measured gap by 0.2 eV on average."}, "notes": ["The gap is that of one small arrangement, whose outermost levels may lie on a few atoms, so it can differ in a larger cell.", "Neither end member was found to have moments, and the cell was calculated without spin.", "Spin–orbit coupling is left out, which may narrow the gap.", "The distances are means over each shared site's 4 nearest atoms in the structure that is given, and leave out any bond that the cell has formed since."], "caution": "Some of these results are doubtful; see the notes after them.", "values": {"band_gap_eV": 0.9, "mixing_energy_meV_per_atom": -19.6, "interaction_parameter_eV_per_shared_site": -0.201, "formation_energy_eV_per_atom": -0.052, "density_g_per_cm3": 7.3, "volume_Å3_per_atom": 33.46, "volume_above_vegards_law_percent": -5.0, "mean_lengths_of_the_given_structures_bonds_Å": {"Hg–Te": 2.86, "Ge–Te": 2.87}}, "structure": {"cell": {"a": 6.451}, "sites": [[{"Hg": 0.733, "Ge": 0.267}, "4a", 0, 0, 0], ["Te", "4c", 0.25, 0.25, 0.25]], "relaxed_in": "r²SCAN+rVV10", "starting_structure": "one between the relaxed HgTe and GeTe, both begun in the structure of HgTe, which is a measured one from the Crystallography Open Database"}, "ground_state": {"method": "r²SCAN+rVV10", "program": "dft", "energy_above_hull_meV_per_atom": 85}, "notes_on_the_results": {"notes": ["The cell didn't keep the structure that is given, since its atoms moved up to 1.0 Å from their sites and it was strained by 5%, so its values are those of a distorted form.", "Among measured and predicted phases the hull is of HgTe (F-43m) and GeTe (R-3m), and lies 105 meV per atom below the end members in this structure, from which the mixing energy is taken.", "The structure is the supercell's average, in HgTe's symmetry, and the atoms lie up to 1.02 Å from its sites. A learned potential took the relaxation's first steps, and DFT finished it.", "The formation energy is relative to diamond Ge, solid Hg and trigonal Te."]}, "run_times": {"this_property": ["r²SCAN+rVV10 single point, 4 runs (2 atoms): from 4 s to 6 s (both of those: 9×9×9 k-mesh, spin-polarised, light settings) on 4 vCPUs (AMD EPYC), summing to 21 s.", "r²SCAN+rVV10 relaxation, 2 runs (2 atoms): 9 s (11×11×11 k-mesh, 5 steps) and 10 s (15×15×15 k-mesh, 2 steps) on 4 vCPUs (AMD EPYC).", "r²SCAN+rVV10 single point with band energies, 3 runs (2 atoms, 9×9×9 k-mesh): from 4 s (bands at 2 k-points) to 10 s (bands at 332 k-points) on 4 vCPUs (AMD EPYC), summing to 20 s.", "r²SCAN+rVV10 single point with density of states (2 atoms, 2,000 k-points): 6 s on 4 vCPUs (AMD EPYC).", "r²SCAN+rVV10+SOC single point with density of states (2 atoms, 2,000 k-points): 9 s on 16 vCPUs (AMD EPYC).", "r²SCAN+rVV10+SOC single point with band energies (2 atoms, 2,000 k-points, bands at 8 k-points): 12 s on 4 vCPUs (AMD EPYC).", "The learned potential PET-MAD, first guess at the structure, which DFT may not use (2 atoms): 11 s on 4 vCPUs (AMD EPYC).", "r²SCAN+rVV10 single point, 4 runs (2 atoms): from 4 s (6×6×6 k-mesh, light settings) to 9 s (5×5×5 k-mesh, spin-polarised) on 4 vCPUs (Intel Xeon), summing to 28 s.", "r²SCAN+rVV10 single point (60 atoms, 4×4×4 k-mesh): 4.7 min on 16 vCPUs (Intel Xeon).", "r²SCAN+rVV10 relaxation, 6 runs (2 atoms): from 6 s (8×8×8 k-mesh, 2 steps) to 13 s (14×14×14 k-mesh, 4 steps) on 4 vCPUs (Intel Xeon), summing to 58 s.", "r²SCAN+rVV10 relaxation (60 atoms, 3×3×3 k-mesh, 2 steps): 3.6 min on 16 vCPUs (Intel Xeon).", "r²SCAN+rVV10 single point with band energies, 4 runs (2 atoms, 9×9×9 k-mesh): from 8 s (bands at 332 k-points) to 10 s (bands at 108 k-points) on 4 vCPUs (Intel Xeon), summing to 35 s.", "r²SCAN+rVV10 single point with band energies, 4 runs (60 atoms, 18 k-points): from 3.1 min (bands at 30 k-points) to 7.5 min (bands at 36 k-points) on 16 vCPUs, summing to 23 min.", "The learned potential PET-MAD, relaxations of the shaken end members, with the choice of their supercell, 2 runs: 2.9 min (70 atoms) and 4.0 min (60 atoms) on 4 vCPUs (AMD EPYC).", "HSE06 single point with band energies, 2 runs (2 atoms, 6×6×6 k-mesh, bands at 3 k-points): 9 to 10 s each on 16 vCPUs.", "HSE06 single point with band energies (60 atoms, 4 k-points, bands at 3 k-points): 8.1 min on 32 vCPUs (Intel Xeon).", "icet and the learned potential PET-MAD, search for a special quasirandom structure, and its relaxation to start DFT from (60 atoms): 53 s on 4 vCPUs (Intel Xeon).", "r²SCAN+rVV10 relaxation, unconverged, 5 runs (60 atoms, 3×3×3 k-mesh, 6 steps): 3.0 to 12 min each on 16 vCPUs, summing to 40 min.", "Together these used 24 vCPU-hours.", "Of these, the runs added for a random alloy's supercell (methods run: r²SCAN+rVV10, a learned potential, HSE06) used 24 vCPU-hours.", "A calculation may also rest on runs that weren't added for it.", "Its runs, timed or not, include those on its pure end members."]}}